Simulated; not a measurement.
{"formula": "LaAuZn2In", "space_group": "I-4m2", "property": "optical response and colour of a metal", "method": {"name": "r²SCAN", "program": "dft", "known_error": "In our tests on 21 metals, its reflectance near 633 nm missed the measured one by 4 percentage points in the median, but by 19 to 28 in copper, TiN and AuAl₂, and in an earlier test by 38 in VN."}, "notes": ["The spectrum is that of independent particles, without local fields or spin–orbit coupling. The free electrons' damping isn't calculated, but taken as 0.1 eV. The transitions between bands are smeared by 0.1 eV, and their lifetimes, which would smooth peaks and dips, are left out.", "A reflectance is a flat surface's at normal incidence, and the colour is that of its mirror reflection in daylight. They and ε are means over polarisations. The film is free-standing and has that mean ε, and the sunlight is AM1.5G. The sphere is far smaller than the wavelength, and a value for a range is a mean over photon energy. The dip is the lowest clear local minimum from 390 to 750 nm, and its place is only rough.", "r²SCAN puts the filled d bands of Au too high, so any transitions from them begin too low, in a true metal by some tenths of an eV. r²SCAN misplaces the f levels of La, so the transitions from or to them are unreliable.", "The lowest plasmon is taken as the first energy at which ε₁ rises through zero with an ε₂ under 2, or under 5 if that zero is sharp. The strongest peak of energy loss can lie far higher. Over 8 eV ε₁ often grazes zero, so the plasmon can be many eV wide, and another zero could have counted. Its energy hasn't been tested against measurement."], "values": {"unscreened_plasma_energy_of_free_electrons_eV": 5.12, "least_unscreened_plasma_energy_over_polarisations_eV": 4.83, "polarisation_of_plasmon_and_onset": "none, as they are those of the mean ε", "lowest_plasmon_eV": 11.83, "interband_onset_eV": null, "reflectance_percent": {"450 nm": 37, "550 nm": 56, "633 nm": 55, "650 nm": 54}, "permittivity_at_633_nm": {"ε1": -4.0, "ε2": 17}, "dip_in_reflectance": {"wavelength_nm": 450, "reflectance_percent": 36}, "interband_ε2": {"0.5 eV": 72, "0.75 eV": 53, "1 eV": 26, "1.25 eV": 17, "1.5 eV": 14, "2 eV": 16, "3 eV": 9.9, "5 eV": 7.8}, "plasmonic_quality_−ε1/ε2_at_633_nm": 0.24, "colour_CIELAB": {"L*": 79, "a*": -7, "b*": 15, "C*": 17}, "sunlight_absorbed_by_an_opaque_piece_percent": 38, "daylight_through_a_10_nm_film_percent": 31, "width_of_hyperbolic_range_eV": 0.0, "absorption_of_a_small_sphere_in_water_um2_per_um3": {"400 to 700 nm": 22, "700 to 1350 nm": 6.8}, "mean_interband_ε2_from_800_to_2500_nm": 34}, "structure": {"cell": {"a": 4.401, "c": 11.053}, "sites": [["La", "2a", 0, 0, 0], ["Au", "2c", 0, 0.5, 0.25], ["Zn", "4e", 0, 0, 0.3896], ["In", "2d", 0, 0.5, 0.75]], "relaxed_in": "r²SCAN", "starting_structure": "a calculated one from the Open Quantum Materials Database"}, "ground_state": {"method": "r²SCAN", "program": "dft", "energy_above_hull_meV_per_atom": 50, "magnetic_order": "none"}, "notes_on_the_results": {"notes": ["The free electrons' plasma energy is 5.12 eV (5.3 across c and 4.8 along c). The mean ε₁ first rises through zero at 2.71 eV, but with an ε₂ of 7.5 that is too damped to count as a plasmon. The lowest zero that is sharp, or has little loss, is the plasmon at 11.83 eV.", "Up to 8 eV, the mean ε₂ of the transitions between bands has a local peak of 13 at 3.5 eV. It is already over 1 at 0.3 eV, the lowest energy that is looked at, so no onset is given. A clear window, in which it stays under 1 just above the plasmon, is looked for only where the plasmon lies under 5 eV.", "At 633 nm, by axis, ε is −5.2 + 19i across c and −1.5 + 11i along c. Depending on the polarisation, it reflects 59% across c and 47% along c, a contrast of 12 points.", "Between 0.5 and 5 eV, a small sphere of it in water absorbs with its most prominent peak at 2.64 eV, where its cross-section for each volume is 36 μm² per μm³ and ε is −2.7 + 7.2i for the polarisation that absorbs most. By 5 eV that cross-section has risen further, to 71. The sphere's plasmon needs ε₁ near −3.5 and a small ε₂.", "From 3.51 eV to 4.45 eV, ε₁ is negative for one polarisation and positive for another, and that is the widest of several such stretches. But to count as hyperbolic it has to be larger in size than ε₂ in both, and no such range is 0.05 eV wide. Within that stretch it comes nearest at 4.24 eV, where ε is −3.6 + 9.8i across c and 2.1 + 10i along c."]}, "run_times": {"this_property": ["r²SCAN single point with independent-particle optics (5 atoms, 576 k-points, 78 bands, k·p interpolation between the k-points): 62 s on 4 vCPUs (AMD EPYC)."]}}